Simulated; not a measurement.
{"formula": "YCrBr6", "space_group": "C2", "property": "refractive index and optical absorption", "method": {"name": "r²SCAN+U+rVV10 by independent particles, moved to HSE06's gap, without excitons, local fields, phonons or spin–orbit coupling", "program": "dft", "known_error": "We have no test on magnets, and in our tests on 54 other crystals with direct gaps over 1.2 eV, it missed the refractive index measured below the gap by 3% on average."}, "notes": ["In a magnet one shift for all transitions is crude, and those within an ion's own shell, which colour many such crystals, are missing. Local fields would lower the index and the absorption most for light polarised perpendicular to its layers. In our tests on four layered semiconductors, that index less the one within the layers was 0.2 to 0.6 too high, so a large birefringence may be half the real one, and a small one many times too small or of the wrong sign.", "The onsets share the error of HSE06's gap. In our tests on 44 magnetic insulators of 3d metals, HSE06 missed the measured gap, mostly an edge of absorption, by 0.7 eV on average, and was usually too wide.", "Coordinates of k are in the reciprocal axes of the conventional cell.", "The remaining notes are on the crystal's structure and ground state.", "In our tests on five chlorides and bromides, the gap in r²SCAN with a U was up to 1.5 eV too narrow.", "r²SCAN+U+rVV10 can choose the wrong magnetic order, or give one to a crystal that really has none."], "caution": "The crystal's structure or ground state is in some doubt; see the notes after the results.", "values": {"refractive_index_at_long_wavelengths": 1.99, "electronic_permittivity": 3.97, "refractive_index_at_589_nm": 2.08, "refractive_index_at_589_nm_by_polarisation": {"nearly perpendicular to the ab plane": 2.04, "at 5° from a": 2.09, "along b": 2.09}, "birefringence_at_long_wavelengths": 0.044, "birefringence_at_589_nm": 0.053, "abbe_number": 14, "onset_of_direct_absorption_at_1_per_μm_eV": 3.29, "onset_above_band_gap_eV": 0.27, "onset_of_direct_absorption_at_10_per_μm_eV": 3.43, "direct_absorption_at_589_nm_per_μm": 0, "efficiency_of_an_ideal_solar_cell_0.5_μm_thick_by_direct_absorption_percent": 2.2}, "structure": {"cell": {"a": 6.716, "b": 11.621, "c": 6.613, "beta": 109.57}, "sites": [["Y", "2a", 0, 0, 0], ["Cr", "2a", 0, 0.3326, 0], ["Br", "4c", 0.2266, 0.3319, 0.763], ["Br", "4c", 0.2297, 0.1809, 0.2448], ["Br", "4c", 0.2309, 0.4848, 0.2418]], "relaxed_in": "r²SCAN+U+rVV10 (U = 1 eV on Cr)", "starting_structure": "a calculated one from the Open Quantum Materials Database"}, "ground_state": {"method": "r²SCAN+U+rVV10", "program": "dft", "energy_above_hull_meV_per_atom": 22, "magnetic_order": "ferromagnetic", "kind_of_order_is_decided_in_this_method": false}, "notes_on_the_results": {"notes": ["Every transition is moved up by 0.96 eV, which makes the least direct gap 3.24 eV, as in HSE06. The band gap in HSE06 is 3.02 eV, and without phonons nothing is absorbed between the two.", "The transition across r²SCAN+U+rVV10's least direct gap, at a point near k = (0.37, 0, −0.37), is forbidden or nearly so: its Kane energy 2|p|²/m is under 0.01 eV. The first transition at that point whose mean Kane energy is 1 eV or more lies 2.27 eV higher.", "The polarisations' onsets lie close together: their spread, from where one reaches 1 per μm to where all do, is 0.05 eV.", "Up to 10 eV, the mean ε₂, smoothed by 0.1 eV, has peaks of 2.0 at 3.6 eV, 5.1 at 6.1 eV and 4.5 at 8.0 eV.", "Sunlight (AM1.5G) offers 1.8 mA/cm² above the band gap of 3.02 eV, of which a film 500 nm thick on a mirror, with no reflection at its front, absorbs 0.9 by direct transitions. With only the radiative loss of a perfect absorber with that gap, a film's efficiency would be 2.2%.", "The remaining notes are on the crystal's structure and ground state.", "The magnetic order is undecided, since the lowest states are too close to rank with confidence.", "The gap depends on the order: in r²SCAN+U+rVV10 and on the same k-points, another state, with opposed spins and no net moment, has a gap that is 0.20 eV wider."]}, "run_times": {"this_property": ["HSE06 single point with band energies (8 atoms, 30 k-points, bands at 7 k-points, spin-polarised): 17 s on 16 vCPUs (AMD EPYC).", "r²SCAN+U+rVV10 single point with independent-particle optics (8 atoms, 192 k-points, 88 bands, k·p interpolation between the k-points, spin-polarised): 63 s on 16 vCPUs (AMD EPYC).", "r²SCAN+U+rVV10 single point with independent-particle optics (8 atoms, 192 k-points, 1 k-point for the optics, 26 empty bands, spin-polarised): 49 s on 16 vCPUs (AMD EPYC).", "Together these used 34 vCPU-minutes."]}}